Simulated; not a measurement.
{"formula": "HgZnS2", "space_group": "P3m1", "property": "elastic stiffness", "method": {"name": "r²SCAN, from the stresses under strains of about 1% with the atoms relaxed, at 0 K", "program": "dft", "known_error": "In our tests of r²SCAN on semiconductors and insulators without moments, the bulk modulus was typically 6% from the measured one (167 crystals), and the shear modulus 4%, mostly too high (57)."}, "notes": ["The constants are the independent ones, in Voigt's notation, with x along a and y in the plane of a and b.", "The first three moduli are a polycrystal's, as Hill's means of Reuss's and Voigt's bounds, and they give the sound speeds and the Debye temperature. The hydrostatic bulk modulus is a single crystal's, in the limit of zero pressure. The minimum conductivity is Cahill's estimate of what vibrations alone would carry in the same solid fully disordered, at high temperature, and isn't the crystal's.", "An elastically stable crystal can still have unstable vibrations.", "The values leave out spin–orbit coupling."], "caution": "The crystal's structure or ground state is in some doubt; see the notes after the results.", "structure": {"cell": {"a": 3.967, "c": 6.634}, "sites": [["Hg", "1a", 0, 0, 0], ["Zn", "1b", "1/3", "2/3", 0.486], ["S", "1a", 0, 0, 0.3799], ["S", "1b", "1/3", "2/3", 0.8355]], "relaxed_in": "r²SCAN", "starting_structure": "a calculated one from the Open Quantum Materials Database"}, "values": {"bulk_modulus_GPa": 65.4, "shear_modulus_GPa": 22.2, "young_modulus_GPa": 59.9, "poisson_ratio": 0.35, "elastically_stable": true, "elastic_constants_GPa": {"C11": 89.8, "C12": 49.3, "C13": 46.8, "C33": 130, "C44": 19.3, "C14": 0.2}, "density_g_per_cm3": 6.06, "hydrostatic_bulk_modulus_GPa": 64.6, "bulk_modulus_bounds_GPa": [64.6, 66.1], "shear_modulus_bounds_GPa": [21.6, 22.9], "universal_anisotropy_index": 0.32, "bulk_over_shear_modulus": 2.94, "young_moduli_along_x_y_z_GPa": [58.5, 58.5, 98.3], "linear_compressibilities_along_x_y_z_per_TPa": [6.07, 6.07, 3.33], "longitudinal_sound_speed_km_per_s": 3.96, "transverse_sound_speed_km_per_s": 1.91, "mean_sound_speed_km_per_s": 2.15, "debye_temperature_K": 227, "minimum_lattice_thermal_conductivity_W_per_m_K": 0.54}, "ground_state": {"method": "r²SCAN", "program": "dft", "energy_above_hull_meV_per_atom": 56, "magnetic_order": "none"}, "notes_on_the_results": {"notes": ["The remaining notes are on the crystal's structure and ground state.", "Another structure of this formula, one built by analogy in space group P-4m2, lies 22 meV per atom below the crystal.", "Without spin–orbit coupling, a narrow gap in r²SCAN of a compound of Sb, Te, Hg or Tl can be too wide as well as too narrow."]}, "run_times": {"this_property": ["r²SCAN relaxation in a fixed cell for the elastic constants, 4 runs (4 atoms, 756 k-points, 4 steps): 10 to 34 s each on 16 vCPUs, summing to 79 s.", "r²SCAN relaxation in a fixed cell for the elastic constants (4 atoms, 756 k-points, 1 step): 13 s on 4 vCPUs (Intel Xeon).", "Together these used 22 vCPU-minutes."]}}